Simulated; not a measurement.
{"formula": "Al2SnO4", "space_group": "Ama2", "property": "spin–orbit splittings at the band edges", "method": {"name": "r²SCAN with spin–orbit coupling", "program": "dft", "known_error": "In our tests on 11 semiconductors with no atom heavier than tellurium, r²SCAN's split-off energies were typically 5% under the measured ones (in Carrier and Wei, arXiv:cond-mat/0403409), while its gaps are usually too narrow, and its spin splittings have had only one test against measurement (Sakano et al., arXiv:1205.3005)."}, "notes": ["The bands, and so the gap, were made self-consistent with spin–orbit coupling, with no atom moved.", "Coordinates of k are in the reciprocal axes of the conventional cell.", "The remaining notes are on the crystal's structure and ground state.", "The gap in r²SCAN is typically 20 to 30% too narrow, by our tests."], "values": {"r²SCAN_gap_without_the_coupling_eV": 4.06, "r²SCAN_gap_with_the_coupling_eV": 4.04, "valence_top_at": "zone-boundary point k = (0, 0.5, 0.5)", "conduction_bottom_at": "Γ", "valence_spin_splitting_meV": 0, "valence_spin_splitting_coefficient_α_eV_Å": "under 0.05", "conduction_spin_splitting_meV": 0, "conduction_spin_splitting_coefficient_α_eV_Å": 0.06}, "structure": {"cell": {"a": 8.311, "b": 9.404, "c": 5.036}, "sites": [["Al", "8c", 0.0533, 0.1704, 0], ["Sn", "4b", 0.25, 0.051, 0.4803], ["O", "4a", 0, 0, 0.0947], ["O", "4b", 0.25, 0.1839, 0.1405], ["O", "8c", 0.0666, 0.1977, 0.6534]], "relaxed_in": "r²SCAN", "starting_structure": "a calculated one, made by putting other elements into a structure from the Materials Project or the Crystallography Open Database and relaxing it with the learned potential PET-OMat"}, "ground_state": {"method": "r²SCAN", "program": "dft", "energy_above_hull_meV_per_atom": 82, "magnetic_order": "none"}, "notes_on_the_results": {"notes": ["Without the coupling, neither edge is a threefold level that lies clear of the other bands, so no split-off energy is given.", "Spins at the valence edge: the band's two branches lie within 1 meV of each other. Near the zone-boundary point k = (0, 0.5, 0.5) they have no splitting that is linear in k, or one with a coefficient under 0.05 eV Å. The fit gives about 0.019, which is too small to be resolved here.", "Spins at the conduction edge: the band's two branches lie within 1 meV of each other. Near Γ they part by 2αk, with a linear coefficient α of 0.06 eV Å along [1 0 0] and next to nothing across it. The spins keep mostly to one axis, along [0 1 0]. Their component along it makes up 94% of their squared length, with each direction of k weighted by its splitting squared. Rashba's pattern makes up 26% of the spins' squared length, with the same weights."]}, "run_times": {"this_property": ["r²SCAN+SOC single point with band energies (14 atoms, 48 k-points, with a search for the band edges over many further k-points): 22 s on 16 vCPUs (AMD EPYC)."]}}